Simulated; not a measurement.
{"formula": "Sc4CuC2Sb", "space_group": "P-6m2", "property": "magnetic ground state among collinear orders", "method": {"name": "r²SCAN", "program": "dft", "known_error": "On metals with no moment on V to Ni or in an f shell in our tests, it told rightly whether a magnet has a net moment or is an antiferromagnet in 4 of 7, gave moments to 7 of 18 that have no magnetic order, and made weak magnets' moments several times too large. Its competing phases and elements may have used any of our builds. Put on one zero, their energies agreed within 0.13 meV per atom in nine of ten, but about one magnetic run in fifty ended in another state."}, "notes": ["The moments are spins alone, and a site's is that within a sphere whose radius is about 0.4 of its atom's shortest bond.", "A label such as Sc2 counts that element's sites, in the structure's order.", "The values with spin–orbit coupling rest on a further run, with no atom moved and the spins started along c. All the others leave it out.", "The polarisation is averaged over about 0.1 eV."], "caution": "Some of these results are doubtful; see the notes after them.", "values": {"magnetic_order": "ferromagnetic", "kind_of_order_is_decided_in_this_method": false, "net_moment_μB_per_formula_unit": 0.81, "magnetisation_T": 0.069, "site_moments_μB": {"Sc2": 0.11, "Cu": 0.06}, "spin_polarisation_at_fermi_level_percent": 14, "with_spin_orbit": {"net_spin_moment_μB_per_formula_unit": 0.87}, "without_it_on_the_same_k_points": {"net_spin_moment_μB_per_formula_unit": 0.88}, "list_of_orders": [{"order": "parallel spins", "energy_meV_per_magnetic_atom": 0}, {"order": "no moments", "energy_meV_per_magnetic_atom": 13.2}]}, "structure": {"cell": {"a": 3.389, "c": 13.632}, "sites": [["Sc", "2g", 0, 0, 0.3229], ["Sc", "2h", "1/3", "2/3", 0.1462], ["Cu", "1a", 0, 0, 0], ["C", "2i", "2/3", "1/3", 0.2382], ["Sb", "1d", "1/3", "2/3", 0.5]], "relaxed_in": "r²SCAN", "starting_structure": "a calculated one from the Open Quantum Materials Database"}, "ground_state": {"method": "r²SCAN", "program": "dft", "energy_above_hull_meV_per_atom": 114}, "notes_on_the_results": {"notes": ["By their coarse meshes of k-points, the list's energies can be several meV off.", "The magnetic order is undecided, since a rougher run with opposed spins, which are slight within the atomic spheres, ended near or below parallel spins and wasn't followed up. The values are for the lowest of the other states. DFT often gives a metal weak moments that the real one lacks, so this one's may not be real.", "No state is clearly lower than this one, of those found from six collinear starts. The list's distances and energies, per magnetic atom, are from rougher runs with fewer k-points, on the structure relaxed from parallel spins. With the two compared states relaxed and with the full k-points, the best other state lies 11.2 meV per magnetic atom higher. One rougher run, whose opposed spins are slight within the atomic spheres, ended 0.9 meV per magnetic atom above parallel spins, and isn't counted among the other states. So parallel spins may lead by less or not at all. The atoms that count as magnetic here are half of the Sc and all of the Cu."]}}